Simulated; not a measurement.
{"material": "amorphous Ta₂O₅", "defect": "H in place of O", "method": "These results are calculated by density functional theory, in the hybrid HSE06 unless a key names another functional. The film is modelled by 6 periodic cells, with no surface, which were chosen from 8 for a low energy and a wide gap. First the learned potential PET-MAD-S 1.6 quenched them from the melt at about 70 K/ps, with springs to keep hot anions from pairing. r²SCAN then aged each by keeping whichever of over 100 local disturbances lowered it, and r²SCAN+rVV10 relaxed it to zero stress. Plain r²SCAN then relaxed its atoms once more. Each site is a random O atom of a cell. The film only relaxes about the defect, and isn't melted or annealed with it, so an impurity that was there during growth may be bonded otherwise. Our plane-wave PAW DFT code relaxed each charge at fixed volume and spin, first in r²SCAN (500 eV) from distorted starts and from the neighbouring charges' structures, and then in HSE06 (450 eV) from the best of those, at Γ. Spin–orbit coupling and zero-point motion are left out. Charged cells have Kumagai and Oba's correction, and vertical levels that of Gake et al., both in our own code, with the film's dielectric constants from perturbation theory in r²SCAN, at Γ in one to three of its cells.", "known_error": "In our tests, mostly on vacancies, H and main-group guests in oxides and nitrides, a site's thermodynamic level in HSE06 moved by 0.05 eV in VASP at the same structures (root mean square), by 0.2 in a cell four times as large, and by 0.2 with 60% more starts, which moved a mean of six sites by 0.1. Most hardly moved, and a few by 1 eV or more. Those starts moved HSE06's vertical levels by 0.4 eV, and formation energies in both HSE06 and r²SCAN by 0.2, apart from two sites in Si₃N₄. Where we compared them, HSE06's gaps of such cells lay from about 1.5 eV under measured ones (SiO₂ and AlN) to about 1 over (Nb₂O₅), so whether a level near an edge is in a real film's gap isn't settled.", "check_against_measurements": "In HSE06, eleven vertical levels in amorphous oxides were 0.9 eV from measured absorption, photoemission and detrapping energies (root mean square), which misses our bar of 0.6, though an absorption also has the attraction that these leave out. The error in a change was 1.2 eV, against 2.1 for predicting none. HSE06's thermodynamic levels in two silicate glasses failed against redox potentials in melts: under 80% of pairs were in order, and changes were worse than predicting none. A melt compensates each charge and these cells don't, and the errors follow the defect's charge, by about 1 eV for each unit.", "definitions": "A level is the Fermi level at which two relaxed charges are equal in energy, whatever barrier lies between them. A vertical level keeps the atoms of its first charge, and has no attraction between electron and hole. Each method's edges are its own highest filled and lowest empty levels of the same cell with nothing added. They can be tail states, and they and the film's own traps can lie on the miscoordinated atoms that a fast quench leaves. U is the level at which a charge gains an electron less that at which it loses one. It is given only at sites where every carrier is on or beside the defect, so its mean needn't be the difference of the mean levels. A carrier counts as spread if under about half of it lies in a sphere of 15 atoms' volume. So small a cell can't hold a shallow, hydrogen-like state. A state with no unpaired electron is spin-restricted. Each method has its own state of each charge, which is the lowest that it found, except that one with a spread carrier has to be 0.7 eV lower to count, and one with a carrier trapped elsewhere 0.5 eV. Charges that weren't tried can be lower, as the film itself can trap further carriers. A bond is any contact within 0.45 Å of the covalent radii's sum that no third atom bridges at over 80°. Formation energies have the Fermi level at the method's own valence edge, and exchange atoms with H₂ molecules and O₂ molecules. They leave out what the glass itself gained, where undoing the defect shows a gain. An atom's spin or share is that in its Voronoi cell.", "charges_tried": ["+1", "0", "−1"], "site": "1 of 6", "place_angstrom": [-0.1, 9.56, 10.89], "bonds_of_the_O_that_was_there_in_r2scan": "Ta at 2.02, Ta at 2.04, Ta at 2.15 Å", "the_host_cells_atoms_by_number_of_bonds_in_r2scan": {"O": {"2": 53, "3": 22}, "Ta": {"5": 9, "6": 20, "7": 1}}, "structure_before_relaxing_made_from_the_r2scan_host": {"lattice_angstrom": [[11.413, -0.349, -0.217], [-0.349, 11.32, 0.13], [-0.217, 0.13, 11.125]], "positions_angstrom": {"O1": [8.39, 8.03, 9.64], "O2": [5.21, 3.06, 1.51], "O3": [7.69, 10.3, 8.72], "O4": [4.25, 1.83, 8.13], "O5": [6.27, 1.08, 4.28], "O6": [5.85, 6.81, 9.1], "O7": [4.13, 5.44, 6.31], "O8": [10.69, 1.02, 4.06], "O9": [8.63, 0.53, 6.04], "O10": [5.92, 9.08, 10.5], "O11": [3.2, 9.25, 10.87], "O12": [-0.06, 3.34, 7.17], "O13": [9.57, 10.36, 0.02], "O14": [6.86, 10.73, 1.04], "O15": [0.57, 10.47, 2.25], "O16": [1.5, 1.7, 1.94], "O17": [8.65, 8.27, 1.44], "O18": [6.28, 3.87, 9.94], "O19": [6.14, 5.51, 0.68], "O20": [3.11, 7.39, 8.04], "O21": [9.28, 5.94, 2.8], "O22": [1.87, -0.03, 10.65], "O23": [9.98, 3.54, 9.46], "O24": [7.25, 4.32, 3.04], "O25": [9.88, 3.52, 2.8], "O26": [8.43, 2.85, 4.96], "O27": [3.79, 1.83, 3.54], "O28": [4.26, 0.06, 5.82], "O29": [0.79, 9.4, 8.11], "O30": [2.76, 4.32, 2.14], "O31": [4.85, 0.27, 10.2], "O32": [7.99, 2.65, 7.74], "O33": [5.07, 8.6, 1.82], "O34": [8.62, 4.3, 0.26], "O35": [10.56, 4.83, 5.13], "O36": [10.38, 7.06, 7.51], "O37": [4.64, -0.11, 1.82], "O38": [7.36, 7.9, 7.12], "O39": [9.51, 7.58, 5.26], "O40": [2.03, 5.76, 4.74], "O41": [10.84, 8.05, 3.03], "O42": [1.51, 5.67, 7.2], "O43": [3.31, 2.27, -0.01], "O44": [3.38, 6.04, 10.67], "O45": [-0.06, 10.22, 5.11], "O46": [5.37, 9.81, 4.08], "O47": [7.79, 2.05, 1.37], "O48": [1.08, 4.5, 9.56], "O49": [0.58, 5.94, 2.25], "O50": [5.66, 3.14, 6.14], "O51": [4.26, 6.37, 3.05], "O52": [8.23, 5.36, 8.29], "O53": [10.3, 0.76, 1.53], "O54": [6.51, 0.71, 7.27], "O55": [1.75, 1.97, 8.68], "O56": [1.31, 8.18, 5.63], "O57": [0.87, 3.44, 4.14], "O58": [4.16, 7.89, 5.22], "O59": [0.0, 1.75, 10.65], "O60": [-0.08, 3.71, 1.16], "O61": [7.08, 7.5, 3.71], "O62": [2.76, 10.75, 8.67], "O63": [1.24, 7.51, 9.92], "O64": [10.34, 6.47, 0.13], "O65": [8.16, 1.45, 9.95], "O66": [2.15, 7.98, 2.87], "O67": [8.76, 9.84, 3.85], "O68": [7.89, 5.47, 5.55], "O69": [9.85, 9.88, 6.76], "O70": [5.2, 9.53, 7.87], "O71": [10.32, 0.97, 8.2], "O72": [2.59, 10.44, 4.03], "O73": [3.85, 4.58, 8.75], "O74": [2.52, 3.27, 6.22], "Ta75": [1.1, 9.34, 3.69], "Ta76": [3.37, 2.61, 1.91], "Ta77": [4.61, 0.02, 3.74], "Ta78": [1.64, 9.44, 9.86], "Ta79": [-0.04, 2.52, 2.77], "Ta80": [3.16, 1.22, 9.7], "Ta81": [8.88, 4.51, 4.22], "Ta82": [5.29, 7.96, 3.55], "Ta83": [5.01, 10.03, 0.52], "Ta84": [5.13, 5.49, 10.12], "Ta85": [-0.27, 8.85, 6.7], "Ta86": [9.63, 10.88, 5.09], "Ta87": [9.72, 8.22, -0.1], "Ta88": [4.08, 3.7, 7.03], "Ta89": [6.92, 3.82, 1.33], "Ta90": [2.92, 6.97, 6.23], "Ta91": [0.11, 2.85, 9.08], "Ta92": [0.8, 4.33, 5.88], "Ta93": [10.36, 4.92, 1.32], "Ta94": [4.39, 11.24, 7.65], "Ta95": [8.16, 3.8, 9.28], "Ta96": [2.38, 6.06, 2.94], "Ta97": [8.63, 6.63, 6.84], "Ta98": [8.56, 0.57, 0.56], "Ta99": [8.53, 0.69, 8.09], "Ta100": [6.61, 8.67, 8.83], "Ta101": [0.32, 0.05, 0.55], "Ta102": [9.0, 7.9, 3.32], "Ta103": [2.12, 6.02, 9.21], "Ta104": [7.01, 1.89, 5.72], "H105": [-0.1, 9.56, 10.89]}}, "gap_in_hse06_ev": 4.85, "gap_in_r2scan_ev": 3.75, "levels": [{"charges": "+1/0", "above_valence_edge_in_hse06_ev": 4.52, "below_conduction_edge_in_hse06_ev": 0.34, "above_valence_edge_in_r2scan_ev": 3.52, "notes_on_hse06": ["Here the spin changes on the atoms beside the H, and hardly on the H itself."]}, {"charges": "0/−1", "above_valence_edge_in_hse06_ev": 4.2, "below_conduction_edge_in_hse06_ev": 0.66, "above_valence_edge_in_r2scan_ev": 3.58, "notes_on_hse06": ["Here the spin changes on the atoms beside the H, and hardly on the H itself."]}, {"charges": "+1/−1", "above_valence_edge_in_hse06_ev": 4.36, "below_conduction_edge_in_hse06_ev": 0.5, "above_valence_edge_in_r2scan_ev": 3.55}], "vertical_levels": [{"from_charge": "0", "to_charge": "+1", "above_valence_edge_in_hse06_ev": 3.75, "below_conduction_edge_in_hse06_ev": 1.11}], "u_by_charge_in_hse06_ev": {"0": -0.32}, "states_in_hse06": [{"charge": "+1", "unpaired_electrons": 0, "lowest_of_the_charges_tried_at_fermi_levels": "below 4.36 eV", "formation_energy_in_hse06_ev": 1.18, "formation_energy_in_r2scan_ev": 2.13, "correction_included_in_hse06_ev": -0.01, "bonds_of_the_added_H": "Ta at 1.92, Ta at 2.01 Å", "unpaired_electrons_tried_in_either_method": [0], "starts": {"HSE06": 1, "r²SCAN": 7}, "largest_force_ev_per_angstrom": 0.022, "relaxed_positions_of_atoms_that_moved_over_0.15_angstrom": {"O2": [5.15, 3.15, 1.4], "O13": [9.95, 10.26, 0.01], "O15": [0.76, 10.3, 2.05], "O16": [1.37, 1.64, 2.01], "O22": [1.6, -0.19, 10.49], "O43": [3.2, 1.95, 0.07], "Ta80": [3.06, 1.08, 9.64], "Ta101": [0.43, 0.3, 0.71], "H105": [-0.01, 9.13, 10.75]}}, {"charge": "0", "unpaired_electrons": 1, "carriers": "on or beside the defect", "formation_energy_in_hse06_ev": 5.69, "formation_energy_in_r2scan_ev": 5.66, "bonds_of_the_added_H": "Ta at 1.90, Ta at 2.03 Å", "atoms_with_most_spin": [{"atom": "Ta78", "spin": 0.51, "from_the_added_atom_angstrom": 2.0, "bonds": "O at 1.88, O at 1.96, O at 1.98, H at 2.03, O at 2.08, O at 2.17 Å"}], "other_minima": [{"uncorrected_energy_over_this_in_hse06_ev": -0.2, "unpaired_electrons": 1, "carriers": "some trapped elsewhere in the film"}, {"uncorrected_energy_over_this_in_hse06_ev": -0.14, "unpaired_electrons": 1, "carriers": "some trapped elsewhere in the film"}], "unpaired_electrons_tried_in_either_method": [1], "starts": {"HSE06": 3, "r²SCAN": 13}, "largest_force_ev_per_angstrom": 0.021, "relaxed_positions_of_atoms_that_moved_over_0.15_angstrom": {"O13": [9.84, 10.34, 0.02], "O15": [0.66, 10.29, 2.1], "O22": [1.63, -0.14, 10.53], "O43": [3.23, 2.01, 0.05], "Ta78": [1.69, 9.3, 9.89], "Ta80": [3.07, 1.07, 9.65], "Ta101": [0.42, 0.27, 0.69], "H105": [-0.15, 9.17, 10.75]}}, {"charge": "−1", "unpaired_electrons": 0, "carriers": "on or beside the defect", "lowest_of_the_charges_tried_at_fermi_levels": "above 4.36 eV", "formation_energy_in_hse06_ev": 9.89, "formation_energy_in_r2scan_ev": 9.24, "correction_included_in_hse06_ev": 0.09, "bonds_of_the_added_H": "Ta at 1.91, Ta at 2.05 Å", "other_minima": [{"uncorrected_energy_over_this_in_hse06_ev": -0.26, "unpaired_electrons": 0, "carriers": "some trapped elsewhere in the film"}, {"uncorrected_energy_over_this_in_hse06_ev": 0.05, "unpaired_electrons": 2, "carriers": "some trapped elsewhere in the film"}], "unpaired_electrons_tried_in_either_method": [0, 2], "starts": {"HSE06": 3, "r²SCAN": 15}, "largest_force_ev_per_angstrom": 0.034, "relaxed_positions_of_atoms_that_moved_over_0.15_angstrom": {"O2": [5.1, 3.29, 1.44], "O13": [10.11, 10.23, -0.12], "O15": [0.52, 10.37, 2.36], "O16": [1.37, 1.69, 2.04], "O17": [9.24, 8.33, 1.33], "O19": [6.21, 5.63, 0.62], "O20": [3.31, 7.25, 8.04], "O21": [9.3, 5.96, 2.59], "O22": [1.64, -0.15, 10.57], "O24": [7.21, 4.53, 3.05], "O26": [8.35, 2.93, 4.8], "O29": [-0.47, 9.25, 9.2], "O33": [4.92, 8.59, 1.75], "O36": [10.39, 7.14, 7.06], "O39": [8.91, 6.79, 4.85], "O41": [10.86, 8.0, 3.57], "O43": [3.24, 2.0, 0.06], "O45": [0.09, 10.31, 5.42], "O47": [7.55, 2.1, 1.44], "O52": [8.36, 5.44, 8.43], "O56": [1.48, 8.32, 6.0], "O58": [4.26, 7.78, 5.19], "O59": [0.07, 1.89, 10.75], "O61": [7.06, 7.62, 3.3], "O62": [2.65, 10.72, 8.57], "O63": [1.32, 7.4, 9.76], "O64": [10.45, 6.38, -0.1], "O66": [2.11, 8.01, 3.11], "O67": [8.84, 9.68, 4.09], "O68": [7.81, 5.02, 5.93], "O69": [9.93, 10.06, 6.96], "Ta75": [1.09, 9.41, 3.87], "Ta78": [1.49, 9.32, 9.72], "Ta79": [-0.18, 2.59, 2.89], "Ta80": [3.05, 1.08, 9.64], "Ta81": [8.85, 4.78, 4.27], "Ta83": [4.9, 9.97, 0.41], "Ta85": [-0.04, 9.09, 7.2], "Ta86": [9.7, 10.84, 5.23], "Ta87": [10.08, 8.22, -0.45], "Ta89": [6.87, 3.99, 1.37], "Ta98": [8.42, 0.73, 0.64], "Ta101": [0.45, 0.25, 0.73], "Ta102": [9.05, 7.9, 3.14], "Ta103": [2.24, 5.91, 9.16], "H105": [0.44, 8.99, 11.29]}}]}